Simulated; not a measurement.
{"fragment": "OOH", "formula": "HO2", "covered_by": "(EtCp)*, 3 in the cell, or 1.9 a nm²", "abbreviations": {"EtCp": "ethylcyclopentadienyl, C7H9"}, "face": "Ir(111)", "about": "Part of a network of reactions for the thermal atomic layer deposition of Ir on itself. The slab was cut from the crystal at rev-vdW-DF2's lattice (a = 3.859 Å), and is 11.1 Å thick, with its lowest 67% of atoms held. In rev-vdW-DF2's tests of this slab with Cl, CO and an adatom, a finer k-mesh than the energies' moved an energy of adsorption by up to 0.02 eV (1.0%), a wider cell (where the site was the same) by 0.05 eV (2.3%), and more held layers by 0.06 eV (2.9%), where the percentages are of those energies' mean size.", "method": "Plane-wave PAW DFT in our DFT code. rev-vdW-DF2 made the structures and vibrations, from starts that learned potentials proposed, and r²SCAN+rVV10, optB88-vdW and RPBE are single points on those structures. optB88-vdW is close kin to rev-vdW-DF2, so their agreement shows little. RPBE has no dispersion, so it binds large fragments too weakly, to the slab and to each other. A star marks what is adsorbed. Energies are electronic, with no zero-point energy unless they say so. PET-MAD ran with D3 dispersion. The slab is Ir150, with its lowest 100 atoms held, in a cell of 1.61 nm² by 30 Å, with a dipole correction. Its k-mesh is 2×2 shifted for structures and 3×3 shifted for energies, which are extrapolated from a Gaussian smearing of 0.2 eV. Each energy had a search for lower electronic states. rev-vdW-DF2's also tested for a magnet, and the other methods have spin only where it found one. In a bond or a structure the slab's atoms are marked (s) and the layer's (l), and z is from the slab's highest atom under the layer alone. Atoms count as bonded within 1.22 times the sum of their covalent radii plus 0.1 Å, and hollows of different stacking aren't told apart. Wavenumbers are with the slab held still, so by the reduced mass the stretch of a bond to one of its atoms is too low, by up to about half where that atom is much the lighter. The layer is held still too, so the stretch of a heavy atom's bond to one of its light atoms can be several times too low. The layer's copies are spectators, and whatever the equation names is added to them. Every structure has that same count, which stay whole on the slab but are arranged anew, and its energy is taken against the layer alone, as its own search arranged it, which needn't be the lowest way. What is added can squeeze the spectators into the rest of a small cell, which can cost more than on a wide face at this coverage. Only a metal atom that is added, bare or in a complex, may bond to spectators, and not if one of its ligands is their like. Any other bond to one counts as another species, and so as another step. Whether such a layer would form, or last at a process's temperature, isn't tested here.", "the_layer_alone_in_rev-vdW-DF2": {"copies_by_their_bonds": {"C to 1 Ir (×5)": 3}}, "known_errors": ["Against 9 binding energies of H, O and small molecules on Ru, Rh and Ir, derived from measurements, the mean absolute error was 0.33 eV (29% of the mean size) in rev-vdW-DF2, 0.49 (43%) in r²SCAN+rVV10, 0.33 (29%) in optB88-vdW and 0.29 (25%) in RPBE. In rev-vdW-DF2, all of them were too strong. RPBE's error is mostly that of NH₃ and two alkanes, which it binds too weakly or not at all. In rev-vdW-DF2, 7 differences between them of over 0.2 eV (0.61 on average) were 25% off, and 100% had the right sign. So rev-vdW-DF2 missed our pass mark (0.2 eV and 25%, with differences under 50% off and 85% right in sign). Trends between faces are barely tested. No measured case had a halogen, a precursor or a large ligand, or was on Mo or a compound.", "That check is of clean faces. Among spectators only two values were checked, water's binding among O on Ru and CO's barrier to burning among O on Rh (with 0.44 of a layer, against the measured 0.5), and the mean absolute error was 0.18 eV (20% of the mean size) in rev-vdW-DF2, 0.33 (37%) in r²SCAN+rVV10, 0.18 (21%) in optB88-vdW and 0.27 (30%) in RPBE. These are too few for a pass.", "A lower arrangement may exist. A fragment that is no step's reactant has seldom had such a start.", "Of 161 random states and tops on covered faces, a search twice as long from another seed found one lower by over 0.1 eV for 29 (18%), by 1.12 eV at most, and only a higher one for 25. It found one for 1 of the 2 that had none.", "In 14 random cases with no spin in the narrower cells, VASP's r²SCAN+rVV10 gave the saddles' heights over their two ends within 0.008 eV of this program's on average (1.0% of their mean size), and 0.04 eV at worst."], "search": "The learned potential PET-MAD relaxed 73 starts, and then 32 changes to the lowest. Some were set aside, as it broke up (37 starts); a spectator broke up (4 starts); it bonded to a spectator (3 starts). Another learned potential relaxed the lowest again. DFT relaxed 4 of the proposed structures.", "reaction": "2 H2O(g) → OOH* + 1.5 H2(g)", "its_energy_eV": {"covered": {"rev-vdW-DF2": 3.01, "r²SCAN+rVV10": 3.12, "optB88-vdW": 2.88, "RPBE": 3.75, "range": "0.87 eV, 27% of their mean size (0.24 eV without RPBE)", "signs": "agree"}}, "in_rev-vdW-DF2": {"bonded": "O to 1 Ir", "bonds_to_the_slab_Å": {"O1–Ir(s)": [1.98]}, "own_bonds_Å": {"O1–O2": 1.47, "O2–H3": 1.0}, "bader_charge_e": -0.5, "bader_charges_e": {"O1": -0.43, "O2": -0.57, "H3": 0.5}, "work_function_eV": {"the_layer_alone": 3.85, "with_it": 4.07}, "wavenumbers_cm-1": "70 102 166 261 342 470 698 1302 3085", "to_the_nearest_spectators_Å": ["O1–H(l) 2.38", "O2–H(l) 2.77", "O1–H(l) 2.85"], "structure_Å": "O1 0.00 0.00 1.85; O2 -0.16 -1.31 2.49; H3 0.32 -1.91 1.84; Ir(s) 0.05 -0.01 -0.13; H(l) 2.00 1.22 2.28; H(l) -2.90 -1.68 2.40; H(l) -1.33 2.51 2.16"}, "notes": ["So that value says nothing of the layer's effect, and isn't given."], "doubts": ["Some of these results are doubtful; see the notes after them."], "notes_on_the_results": {"doubts": ["In rev-vdW-DF2 3 of 4 starts of OOH* didn't stay as they were. The lowest of those became OH* + O*, 1.56 eV below the given state, which may be short-lived."]}, "run_times": ["a search for a fragment's layers with the learned potential PET-MAD (262 atoms): 4,219 s on 16 vCPUs (AMD EPYC).", "anneals by molecular dynamics, and relaxations with a learned potential, and not DFT (198 atoms): 129 s on one shared H100.", "relaxations with a learned potential, and not DFT, 2 runs (198 to 201 atoms): 1 to 2 s each on one shared H100.", "rev-vdW-DF2 relaxation of a slab in our DFT code, 9 runs (198 to 201 atoms): 242 to 1,038 s each on 16 vCPUs (AMD EPYC, Intel Xeon).", "a run of our DFT code that needed more memory, 2 runs (198 atoms): 354 to 375 s each on 16 vCPUs (AMD EPYC).", "rev-vdW-DF2 single point on a slab in our DFT code, with a search for lower electronic states, 3 runs (198 to 201 atoms): 744 to 1,034 s each on 32 vCPUs (AMD EPYC).", "a search for a fragment's poses with the learned potential PET-MAD (153 atoms): 370 s on 16 vCPUs (AMD EPYC).", "a search for a fragment's poses among spectators with the learned potential PET-MAD (201 atoms): 1,893 s on 16 vCPUs (Intel Xeon).", "r²SCAN+rVV10 single point on a slab in our DFT code, with a search for lower electronic states (198 atoms): 1,107 s on 16 vCPUs (AMD EPYC).", "optB88-vdW single point on a slab in our DFT code, with a search for lower electronic states (198 atoms): 340 s on 16 vCPUs (AMD EPYC).", "RPBE single point on a slab in our DFT code, with a search for lower electronic states (198 atoms): 311 s on 16 vCPUs (AMD EPYC).", "rev-vdW-DF2 single point on a slab in our DFT code, with a search for lower electronic states (198 atoms): 130 s on 16 vCPUs (AMD EPYC).", "rev-vdW-DF2 force constants of an adsorbate by finite differences in our DFT code (201 atoms): 2,232 s on 16 vCPUs (Intel Xeon).", "r²SCAN+rVV10 single point on a slab in our DFT code, with a search for lower electronic states (201 atoms): 734 s on 32 vCPUs (AMD EPYC).", "optB88-vdW single point on a slab in our DFT code, with a search for lower electronic states (201 atoms): 171 s on 32 vCPUs (Intel Xeon).", "RPBE single point on a slab in our DFT code, with a search for lower electronic states (201 atoms): 102 s on 32 vCPUs (AMD EPYC)."]}